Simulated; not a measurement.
{"formula": "Co3TeI7", "space_group": "P1", "property": "refractive index and optical absorption", "method": {"name": "r²SCAN+U+rVV10 by independent particles, moved to HSE06's gap, without excitons, local fields, phonons or spin–orbit coupling", "program": "dft", "known_error": "We have no test on magnets, and in our tests on 54 other crystals with direct gaps over 1.2 eV, it missed the refractive index measured below the gap by 3% on average."}, "notes": ["Spin–orbit coupling, which is left out, narrows the band gap by an estimated 0.07 eV, and may move the onsets by as much.", "HSE06 can hold up moments and open a false gap in a compound that is really a metal, as many with one d electron or a mixed valence are.", "The onsets share the error of HSE06's gap. In our tests on 44 magnetic insulators of 3d metals, HSE06 missed the measured gap, mostly an edge of absorption, by 0.7 eV on average, and was usually too wide.", "The remaining notes are on the crystal's structure and ground state.", "In our tests on five chlorides and bromides, the gap in r²SCAN with a U was up to 1.5 eV too narrow.", "r²SCAN+U+rVV10 can choose the wrong magnetic order, or give one to a crystal that really has none.", "With a U, an order of the d orbitals can distort a crystal far more than it really does."], "caution": "Some of these results are doubtful; see the notes after them.", "values": {"refractive_index_at_long_wavelengths": 2.75, "electronic_permittivity": 7.58, "refractive_index_at_589_nm": 2.47, "refractive_index_at_589_nm_by_polarisation": {"at 46° from a": 2.39, "at 44° from a": 2.4, "at 41° from c": 2.63}, "birefringence_at_long_wavelengths": 0.59, "birefringence_at_589_nm": 0.243, "abbe_number": null, "onset_of_direct_absorption_at_1_per_μm_eV": 0.67, "onset_above_band_gap_eV": 0.05, "onset_of_direct_absorption_at_10_per_μm_eV": 0.72, "direct_absorption_at_589_nm_per_μm": 7.0, "efficiency_of_an_ideal_solar_cell_0.5_μm_thick_by_direct_absorption_percent": 19.6}, "structure": {"cell": {"a": 7.912, "b": 8.083, "c": 8.083, "alpha": 60.44, "beta": 68.47, "gamma": 68.13}, "sites": [["Co", "1a", 0, 0, 0], ["Co", "1a", 0, 0.4069, 0.5933], ["Co", "1a", 0.0231, 0.4451, 0.0393], ["Te", "1a", 0.8662, 0.6577, 0.2502], ["I", "1a", 0.2418, 0.2736, 0.3339], ["I", "1a", 0.2418, 0.7375, 0.8698], ["I", "1a", 0.2532, 0.2295, 0.8255], ["I", "1a", 0.4839, 0.7456, 0.3384], ["I", "1a", 0.7618, 0.179, 0.7697], ["I", "1a", 0.8331, 0.6658, 0.7439], ["I", "1a", 0.8335, 0.1514, 0.2577]], "relaxed_in": "r²SCAN+U+rVV10 (U = 2.3 eV on Co)", "starting_structure": "a calculated one, made by putting other elements into a structure from the Materials Project or the Crystallography Open Database and relaxing it with the learned potential PET-OMat"}, "ground_state": {"method": "r²SCAN+U+rVV10", "program": "dft", "energy_above_hull_meV_per_atom": 153, "magnetic_order": "antiferromagnetic", "kind_of_order_is_decided_in_this_method": false}, "notes_on_the_results": {"notes": ["Every transition is moved up by 0.37 eV, which makes the least direct gap 0.67 eV, as in HSE06. The band gap in HSE06 is 0.63 eV, and without phonons nothing is absorbed between the two.", "The transition across r²SCAN+U+rVV10's least direct gap is weak: its Kane energy 2|p|²/m is 0.05 eV, as a mean over polarisations. No transition at that point up to 3.0 eV higher has a mean Kane energy of 1 eV. But absorption is strong just above that gap, so the transition across the least direct gap doesn't describe the edge.", "The polarisations' onsets lie close together: their spread, from where one reaches 1 per μm to where all do, is 0.07 eV.", "Up to 8 eV, the mean ε₂, smoothed by 0.1 eV, has peaks of 4.2 at 0.8 eV, 2.7 at 1.8 eV and 3.8 at 3.1 eV.", "Light of 589 nm lies above the direct gap, so the index there is the real part of a complex one, which we haven't tested and which can change fast with the wavelength. The mean index rises by 0.1514 from 656 to 486 nm, for an Abbe number of 9.8, which doesn't count, since the crystal absorbs at or near those wavelengths.", "Sunlight (AM1.5G) offers 61.4 mA/cm² above the band gap of 0.63 eV, of which a film 500 nm thick on a mirror, with no reflection at its front, absorbs 59.8. With only the radiative loss of a perfect absorber with that gap, a film's efficiency would be 19.6%. That is as uncertain as the absorption near the edge.", "The shift exceeds the gap that it corrects, so the strength of the absorption near the edge is uncertain. Where that absorption is strong, the index is uncertain too, even at long wavelengths. In a magnet one shift for all transitions is crude, and those within an ion's own shell, which colour many such crystals, are missing. Local fields would lower the index and the absorption most for light polarised perpendicular to its layers. In our tests on four layered semiconductors, that index less the one within the layers was 0.2 to 0.6 too high, so a large birefringence may be half the real one, and a small one many times too small or of the wrong sign. If p, d or f levels of Te and I form a band edge, spin–orbit coupling mixes them, which can brighten a weak or forbidden transition, though not one that parity forbids.", "The remaining notes are on the crystal's structure and ground state.", "The crystal's structure is within 0.1 Å of space group Cm.", "The crystal's relaxation began in space group P3m1 with 11 atoms in the primitive cell, and didn't keep that symmetry.", "The magnetic order is undecided, since a start with parallel spins from this structure ends lower.", "Against the structure on which the magnetic orders were first compared, the lowest one's relaxation strains the crystal by up to 34.6% and shifts atoms by up to 1.24 Å.", "Relaxed from the crystal's structure, a start with parallel spins ends as low or lower, so the magnetic order is in doubt.", "The ground state's band edges weren't searched for again with spin–orbit coupling, so its gap with that may be too wide."]}, "run_times": {"this_property": ["HSE06 single point with band energies, 6 runs (22 atoms, 12 k-points, spin-polarised): from 5.1 min (bands at 9 k-points) to 8.1 min (bands at 15 k-points) on 32 vCPUs (Intel Xeon), summing to 38 min.", "PBEsol+U single point, 2 runs (22 atoms, 4 k-points, spin-polarised): 34 s each on 4 vCPUs (Intel Xeon).", "PBEsol+U search for the lowest filling of the orbitals (22 atoms, 4 k-points, spin-polarised, light settings): 12 min on 4 vCPUs (Intel Xeon).", "r²SCAN+U+rVV10 single point with independent-particle optics (22 atoms, 60 k-points, 353 bands, k·p interpolation between the k-points, spin-polarised): 14 min on 16 vCPUs (Intel Xeon).", "r²SCAN+U+rVV10 single point with independent-particle optics (22 atoms, 60 k-points, 1 k-point for the optics, 60 empty bands, spin-polarised): 26 min on 16 vCPUs (Intel Xeon).", "Together these used 32 vCPU-hours."]}}